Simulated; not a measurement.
{"formula": "Fe2MnSi", "space_group": "Fm-3m", "property": "shifts of the vibrations at Γ with pressure", "method": {"name": "harmonic modes at Γ, from force constants by displacements in r²SCAN, in cells with 2% less and more volume, with the shape and atoms relaxed, in the same magnetic order", "program": "The DFT code, with our own scripts for the modes and their slopes", "known_error": "In our only test on a metal, Sb, the slope was nearly twice the measured one, while in 14 insulators without moments, half of 62 measured slopes, all under 10 cm⁻¹ per GPa, were met within 0.4."}, "notes": ["A Grüneisen parameter is −d ln ν/d ln V, and a slope is that times the frequency over the bulk modulus, both at zero pressure and 0 K.", "The magnetic order lowers the symmetry, and so splits some lines. Their means are given.", "In our tests, two codes' Grüneisen parameters differed by up to 0.15 for lines above 170 cm⁻¹, and mostly by up to 0.4 for those from 90 to 150, and none under 90 was compared.", "The k-points can move a metal's low modes far: in our tests a denser mesh raised one by half in one metal, and made a large imaginary one real in another.", "The remaining notes are on the crystal's structure and ground state.", "A real form can lie above another if it is made at high pressure or temperature. DFT can also misrank two forms, as r²SCAN puts rutile above anatase, and hcp Co above bcc.", "r²SCAN puts the magnetic metals Cr, Fe and Co too low in energy beside many of their compounds, so one that has been made can seem unstable, most of all where that element is among its competing phases.", "r²SCAN can give a metal moments that are too large, or that the real one lacks, and can choose the wrong order."], "caution": "Some of these results are doubtful; see the notes after them.", "structure": {"cell": {"a": 5.57}, "sites": [["Fe", "8c", 0.25, 0.25, 0.25], ["Mn", "4a", 0, 0, 0], ["Si", "4b", 0.5, 0.5, 0.5]], "relaxed_in": "r²SCAN", "starting_structure": "a calculated one from the Materials Project"}, "values": {"highest_mode_slope_cm-1_per_GPa": 3.0, "highest_mode_gruneisen_parameter": 1.9, "least_gruneisen_parameter_of_modes_from_50_cm-1": 1.68, "modes": [{"frequency_cm-1": 295, "symmetry": "T2g", "allowed_in": "Raman", "gruneisen_parameter": 1.72, "slope_cm-1_per_GPa": 2.3, "kinetic_energy_and_motion": "Fe 100%"}, {"frequency_cm-1": 301, "symmetry": "T1u", "allowed_in": "infrared", "gruneisen_parameter": 1.68, "slope_cm-1_per_GPa": 2.3, "kinetic_energy_and_motion": "Mn 71%, Fe 20%"}, {"frequency_cm-1": 353, "symmetry": "T1u", "allowed_in": "infrared", "gruneisen_parameter": 1.9, "slope_cm-1_per_GPa": 3.0, "kinetic_energy_and_motion": "Si 77%, Fe 23%; stretches Fe–Si"}], "bulk_modulus_GPa": 221}, "ground_state": {"method": "r²SCAN", "program": "dft", "energy_above_hull_meV_per_atom": 85, "magnetic_order": "antiferromagnetic"}, "notes_on_the_results": {"notes": ["In frozen waves, with the same functional and other k-points, the mode nearest to the one at 353 cm⁻¹ lies at 368, so that frequency is doubtful.", "If it's really a metal, free electrons largely hide the infrared lines.", "A separate calculation of its harmonic spectrum, by frozen waves, found no imaginary mode at its own wavevectors.", "The remaining notes are on the crystal's structure and ground state.", "Another structure of this formula, one built by analogy with a form of Fe₂CoSi, in space group F-43m, lies 6 meV per atom below the crystal.", "In its magnetic order, a distortion strains the crystal by up to 0.4% and shifts atoms by up to 0.03 Å, which is averaged out in the structure that is given."]}, "run_times": {"this_property": ["r²SCAN relaxation in a fixed cell, 5 runs (8 atoms, 1,323 k-points, spin-polarised): from 22 s (1 step) to 52 s (3 steps) on 16 vCPUs (AMD EPYC), summing to 3.3 min.", "r²SCAN finite-difference Γ-point phonons with their ground state, 3 runs (8 atoms, 1,323 k-points, spin-polarised): 8.8 to 9.6 min each on 16 vCPUs (AMD EPYC), summing to 28 min.", "Together these used 8.3 vCPU-hours."]}}